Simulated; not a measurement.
{"formula": "HgSO4", "space_group": "Pmn2_1", "property": "relaxed structure and ground state", "method": {"name": "MS2", "program": "VASP 6.6.1", "in_general": "The crystal is relaxed with density functional theory in VASP, a plane-wave PAW code, using MS2, a meta-GGA functional, with spin. DFT starts from a learned potential's guess (PET-MAD or PET-OMat) where that lies near the starting structure, and from the starting structure too where the guess goes far. A few collinear magnetic orders are tried wherever a moment survives, and the relaxation keeps the starting symmetry unless such an order lowers it. All this is at 0 K, for perfectly ordered crystals, without zero-point energy, spin–orbit coupling, a Hubbard U or long-range dispersion forces. VASP gives the energies, forces and stresses, and our own optimiser moves the atoms and the cell, with the stress corrected for the finite cutoff. In our tests, runs on one structure settled in states up to 0.17 eV per atom apart, and volumes were up to 8% too small."}, "structure": {"cell": {"a": 6.607, "b": 4.808, "c": 4.867}, "sites": [["Hg", "2a", 0, 0.1833, 0], ["S", "2a", 0, 0.6806, 0.4874], ["O", "2a", 0, 0.3775, 0.4342], ["O", "2a", 0, 0.7188, 0.7878], ["O", "4b", 0.1775, 0.8174, 0.354]], "relaxed_in": "MS2", "starting_structure": "a measured one from the Crystallography Open Database", "before_relaxation": {"space_group": "Pmn2_1", "cell": {"a": 6.572, "b": 4.778, "c": 4.812}, "sites": [["Hg", "2a", 0, 0.1724, 0], ["S", "2a", 0, 0.6745, 0.4944], ["O", "2a", 0, 0.3709, 0.432], ["O", "2a", 0, 0.7124, 0.7893], ["O", "4b", 0.1791, 0.8104, 0.3561]]}}, "values": {"volume_Å3_per_atom": 12.88, "density_g_per_cm3": 6.37, "formation_energy_eV_per_atom": -1.022, "band_gap_eV": 1.65, "least_direct_gap_eV": 2.12, "magnetic_order": "none"}, "measured": ["Measured at an unlisted temperature: a = 6.572 Å, b = 4.778 Å and c = 4.812 Å (Zeitschrift für Kristallographie 153, 121, 1980; COD 8103528). The relaxed volume is 2.3% larger. In the measured cell, the relaxed fractional coordinates put every atom within 0.06 Å of its measured place."], "notes_on_the_results": {"notes": ["Relaxed HgSO₄: space group Pmn2_1, 12 atoms in the primitive cell, 12.88 Å³ per atom, 6.37 g/cm³", "Neighbours: Hg has 7 O at 2.25 to 2.77 Å [1 more O at 2.91 Å]. S has 4 O (1 at 1.47, 1 at 1.48 and 2 at 1.49 Å). O1 has 1 S at 1.48 Å and 1 Hg at 2.31 Å (S–O–Hg 124°). O2 has 1 S at 1.47 Å and 2 Hg at 2.46 and 2.77 Å. O3 has 1 S at 1.49 Å and 2 Hg at 2.25 and 2.73 Å.", "Formation energy: −1.022 eV per atom, from solid Hg (space group R-3m), orthorhombic S₈ (space group Fddd) and O₂ molecules.", "Magnetism: no moments survive from a start with parallel spins.", "Band gap (MS2): 1.65 eV, indirect, from the zone-boundary point k = (0.5, 0, 0.5) to Γ. The least direct gap is 2.12 eV, at Γ. Here k is in the reciprocal axes of the conventional cell."]}, "run_times": {"this_calculation": ["VASP, MS2 single point (12 atoms, 36 k-points, spin-polarised, light settings): 1.9 min on 4 vCPUs (Intel Xeon).", "The learned potential PET-OMat, finite-difference Hessian to precondition DFT's relaxation, 3 runs (12 atoms): 8 to 10 s each on 4 vCPUs (AMD EPYC), summing to 26 s.", "VASP, MS2 relaxation, 2 runs (12 atoms, 36 k-points): 3.5 min (3 steps) and 3.9 min (4 steps) on 4 vCPUs.", "VASP, MS2 relaxation (12 atoms, 144 k-points, 3 steps): 3.1 min on 16 vCPUs (Intel Xeon).", "VASP, MS2 single point with band energies (12 atoms, 72 k-points, bands at 141 k-points): 9.4 min on 4 vCPUs (Intel Xeon).", "Together these used 2.1 vCPU-hours."]}}